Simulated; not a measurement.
{"subject": "InGaZnO₄ with Ce on 6.25% of the Ga sites (7.7×10²⁰ cm⁻³)", "series": ["Dopants on 6.25% of the Ga sites of InGaZnO₄ (7.7×10²⁰ cm⁻³)", "Ce on Ga in InGaZnO₄"], "host": {"name": "InGaZnO₄", "space_group": "R3m", "conventional_vectors_ang": {"a": [-1.655, 2.867, 0.0], "b": [3.311, 0.0, 0.0], "c": [0.0, 0.0, -25.765]}, "about": "Its lattice was relaxed beforehand in our DFT code, with r²SCAN. It's a crystal with its Ga and Zn in separate layers. Real IGZO has those mixed, and in transistors is mostly amorphous.", "conduction_edge_at": "Γ", "valence_edge_at": "0.33 of the way from Γ to Z"}, "cell": {"about": "One neutral dopant in a periodic cell with the undoped lattice, so the dopants form an ordered array, all of them substitutional, with no pairs, clusters or compensating defects. It doesn't show whether so much can be dissolved, or how much of it would be active in a real sample. In particular, one neutral dopant can't form a negative DX centre by taking another's electron.", "formula": "Zn16In16Ga15O64Ce", "nearest_dopants_apart_ang": 11.5, "vectors_ang": [[-6.621, 3.823, 8.588], [6.621, 3.823, 8.588], [0.0, 7.646, -8.588]]}, "structure": {"method": "r²SCAN in VASP 6.6.1 (our patched build), on a k-mesh of 3×3×3, through Γ, with our own optimiser. PBEsol first relaxed 6 starts with no symmetry in a cell of 63 atoms: the dopant on its site, with its neighbours moved out or in, with a bond broken in either of two ways, and shaken. r²SCAN then relaxed the lowest few there, each with the symmetry that it nearly had, and the best once more with no symmetry and a bond stretched. The lowest, and up to three others that might be lower at this concentration, were then relaxed in this cell. A form with less symmetry is taken only if it's lower by about 0.03 eV. In r²SCAN, a dopant whose valence differs from the replaced atom's began with a moment, and unless one is given lost it, or was lower without it. A hybrid's own relaxation, which wasn't run, might trap a carrier that this leaves free.", "site": "Ga site, beside 5 O", "point_group": "3m", "keeps_the_site's_symmetry": true, "dopant's_move_ang": 0.08, "bonds_ang": ["O 2.184", "O 2.184", "O 2.184", "O 2.217", "O 2.220"], "moment_bohr_magnetons": 0.71, "the_replaced_atom's_bonds_ang": ["O 1.911", "O 1.911", "O 1.911", "O 1.954", "O 1.971"], "atoms_near_the_dopant_ang": ["Ce 0.000 0.000 0.000", "O -1.891 1.092 0.043", "O 0.000 -2.183 0.043", "O 1.891 1.092 0.044", "O 0.000 0.000 2.217", "O 0.000 0.000 -2.220", "Zn -1.742 1.006 -2.533", "Zn 0.000 -2.012 -2.533", "Zn 1.742 1.006 -2.533", "Ga 1.696 2.945 0.082", "Ga -1.703 -2.941 0.082", "Ga -1.696 2.945 0.082", "Ga -3.398 -0.004 0.082", "Ga 1.702 -2.941 0.082", "Ga 3.398 -0.004 0.082", "In -1.678 0.969 3.193", "In 0.000 -1.937 3.193", "In 1.678 0.969 3.193", "O 0.000 3.831 0.057", "O -3.318 -1.915 0.057", "O 3.317 -1.915 0.057", "O 1.657 2.893 -1.909", "O -1.677 -2.882 -1.909", "O -1.657 2.893 -1.909", "O -3.334 -0.011 -1.909", "O 1.677 -2.882 -1.909", "O 3.334 -0.011 -1.909", "O 1.640 2.869 2.045", "O 1.665 -2.855 2.045", "O -1.665 -2.855 2.045", "O -1.640 2.869 2.045", "O -3.305 -0.014 2.045", "O 3.305 -0.014 2.045"]}, "lattice_strain": {"method": "r²SCAN in VASP 6.6.1 (our patched build): the doped cell's stress, less the undoped cell's and corrected for the plane waves' cutoff and the forces left on its atoms, over the host's stiffness. This is the strain that would free the cell, to first order, averaged over the dopant's orientations. It includes the free carriers' own effect. The bands below are at the undoped lattice, and the gap's further change is the undoped host's under this strain, in r²SCAN.", "known_error": "Against measured lattices, for 17 dopants in Si, Ge, diamond, GaAs, GaSb and two oxides, the median error in the strain over the dopants' density was 0.25 Å³, or 9%, with every sign right, which passed our check. In those oxides, Nb's in SrTiO₃ was 1% too large, and Sn's in In₂O₃ 37% too small. It has no layered host. ", "mean_linear_strain_percent": 0.471, "by_axis_percent": {"across c": 0.484, "along c": 0.446}, "linear_strain_over_the_dopants'_density_ang3": 6.15, "gap's_further_change_eV": -0.054}, "bands": {"method": "Each method is a self-consistent run in VASP 6.6.1 (our patched build) on the structure above, with a Gaussian smearing of 0.08 eV and no spin–orbit coupling. Our own script unfolds its orbitals by projecting them on the host's Bloch states. A doped cell's band edge is where most of the weight of the host's edge state has gone, so the dopant's own states may lie in the gap beyond it. Where the dopant splits degenerate states, an edge or valley is the mean of those that fold onto one k-point of the cell. Changes are from the same cell with no dopant, and an edge's own shift is against the mean potential at the cores of the host's atoms beyond the dopant's neighbours. A share on an atom is that of the weight within all the atoms' spheres. Carriers count as free where over half of their orbital (or 35%, if that gives a whole number of them) lies on the host's few states nearest the edge, or nearly all on its nearest dozen, and the edge itself holds some. Two filled orbitals that share one such state evenly count as one. The plane waves reach 430 eV, with the PAW files Ce_GW, Ga_d_GW, In_d_GW, O_GW and Zn_GW. The array folds host states near the conduction edge onto each other, and the dopant's self-consistent potential mixes them. The scattering potential is the root-mean-square matrix element between those that first become nearly level, about 1.09 eV from the edge and 0.60 Å⁻¹ apart, times the cell's volume. Where a second band is nearly level at the same wavevector, the mean includes the element with it too, which may be zero by symmetry. In the Born approximation the rate of scattering between them goes as its square. It isn't a mobility, and says nothing of scattering between other states. It's left out where the dopant mixes them strongly with further levels. Levels are from the doped cell's valence edge, and their ranges are over the k-points that were run. The dopant's own are the states with over a quarter of their weight on it, within the energies that were looked at. For these levels, an edge that isn't well defined is taken as the undoped cell's, aligned by the potential at the cores, or, in a cell with no free carriers or partly filled band, as its lowest empty level, if that is higher.", "known_error": "Which of a dopant's carriers are bound, and its own levels, weren't checked against measurements, and one dopant in a cell can't be a mixture of charge states. Mo on 6.25% of In₂O₃'s In sites has no free electrons here in HSE06, though measured Mo-doped films have 2 to 5×10²⁰ cm⁻³. In our tests on F in ZnO and Al in Si, a cutoff of 620 eV with finer grids moved the meta-GGAs' change of gap, Fermi level and mass by at most 1%. For Al in 54 atoms of Si, a finer k-mesh moved HSE06's by 3%, 1% and under 1%. The array's shape matters. For 147 dopants in two shapes of cell, scaled to one concentration, r²SCAN's change of gap differed by a median of 0.012 eV (28% of it), and for one in ten by over 0.04 eV, or more than its own size. ", "r²SCAN, a meta-GGA": {"k_mesh": "3×3×3, through Γ", "spin": "It was started with a moment, and the array's moments are all parallel. An edge's level is the two spins' mean.", "outcome": "The dopant mixes so strongly with the host's conduction band that its electrons are neither clearly free nor clearly bound, so they are given no number, Fermi level or mass.", "moment_bohr_magnetons": {"cell": 0.71, "in_the_dopant's_sphere": 0.54, "in_its_neighbours'": -0.04}, "undoped_gap_eV": 1.746, "gap_change_eV": 0.066, "conduction_edge": {"shift_eV": 0.068, "weight_kept_percent": 86, "on_the_dopant_percent": 4.3, "split_in_the_majority_spin_between": [{"shift_eV": 0.05, "weight_percent": 86}, {"shift_eV": 0.67, "weight_percent": 8}], "minority_spin_over_majority_eV": 0.034}, "valence_edge": {"shift_eV": 0.002, "weight_kept_percent": 96, "on_the_dopant_percent": 0.1, "minority_spin_over_majority_eV": 0.001}, "scattering_potential_for_electrons_eV_ang3": 78.0, "dopant's_own_levels": [{"shell": "f", "lies": "in the conduction band", "spin": "majority", "mean_eV": 2.31, "range_eV": [2.23, 2.34], "filled_percent": 82, "on_the_dopant_percent": 83}, {"shell": "f", "lies": "in the conduction band", "spin": "majority", "mean_eV": 3.2, "range_eV": [3.12, 3.56], "filled_percent": 0, "on_the_dopant_percent": 91}, {"shell": "f", "lies": "in the conduction band", "spin": "minority", "mean_eV": 3.67, "range_eV": [3.4, 4.15], "filled_percent": 0, "on_the_dopant_percent": 88}, {"shell": "f", "lies": "in the conduction band", "spin": "majority", "mean_eV": 4.24, "range_eV": [4.24, 4.25], "filled_percent": 0, "on_the_dopant_percent": 97}], "energies_looked_at_eV": [-1.2, 5.3]}, "TASK, a meta-GGA made for band gaps": {"k_mesh": "3×3×3, through Γ", "spin": "It was started with a moment, and the array's moments are all parallel. An edge's level is the two spins' mean.", "outcome": "The dopant mixes so strongly with the host's conduction band that its electrons are neither clearly free nor clearly bound, so they are given no number, Fermi level or mass.", "moment_bohr_magnetons": {"cell": 0.86, "in_the_dopant's_sphere": 0.64, "in_its_neighbours'": -0.05}, "undoped_gap_eV": 2.672, "conduction_edge": {"note": "It isn't well defined, since the dopant spreads its weight over levels that lie well apart.", "split_in_the_majority_spin_between": [{"shift_eV": 0.013, "weight_percent": 82}, {"shift_eV": 0.557, "weight_percent": 13}]}, "valence_edge": {"shift_eV": 0.004, "weight_kept_percent": 96, "on_the_dopant_percent": 0.1, "minority_spin_over_majority_eV": 0.0}, "dopant's_own_levels": [{"shell": "f", "lies": "in the conduction band", "spin": "majority", "mean_eV": 3.1, "range_eV": [3.04, 3.13], "filled_percent": 91, "on_the_dopant_percent": 84}, {"shell": "f", "lies": "in the conduction band", "spin": "majority", "mean_eV": 3.79, "range_eV": [3.23, 4.07], "filled_percent": 0, "on_the_dopant_percent": 93}, {"shell": "f", "lies": "in the conduction band", "spin": "minority", "mean_eV": 4.5, "range_eV": [4.21, 5.26], "filled_percent": 0, "on_the_dopant_percent": 84}, {"shell": "f", "lies": "in the conduction band", "spin": "majority", "mean_eV": 4.68, "range_eV": [4.68, 4.69], "filled_percent": 0, "on_the_dopant_percent": 97}], "energies_looked_at_eV": [-1.1, 6.2]}, "LAK, a meta-GGA made for gaps and bonding": {"k_mesh": "3×3×3, through Γ", "spin": "It was started with a moment, and the array's moments are all parallel. An edge's level is the two spins' mean.", "outcome": "The dopant mixes so strongly with the host's conduction band that its electrons are neither clearly free nor clearly bound, so they are given no number, Fermi level or mass.", "moment_bohr_magnetons": {"cell": 0.83, "in_the_dopant's_sphere": 0.68, "in_its_neighbours'": -0.04}, "undoped_gap_eV": 1.978, "conduction_edge": {"note": "It isn't well defined, since the dopant spreads its weight over levels that lie well apart.", "split_in_the_majority_spin_between": [{"shift_eV": 0.054, "weight_percent": 84}, {"shift_eV": 0.603, "weight_percent": 11}]}, "valence_edge": {"shift_eV": 0.004, "weight_kept_percent": 96, "on_the_dopant_percent": 0.1, "minority_spin_over_majority_eV": 0.001}, "dopant's_own_levels": [{"shell": "f", "lies": "in the conduction band", "spin": "majority", "mean_eV": 2.47, "range_eV": [2.41, 2.5], "filled_percent": 89, "on_the_dopant_percent": 85}, {"shell": "f", "lies": "in the conduction band", "spin": "majority", "mean_eV": 3.74, "range_eV": [3.6, 4.02], "filled_percent": 0, "on_the_dopant_percent": 88}, {"shell": "f", "lies": "in the conduction band", "spin": "minority", "mean_eV": 4.35, "range_eV": [4.08, 5.1], "filled_percent": 0, "on_the_dopant_percent": 86}, {"shell": "f", "lies": "in the conduction band", "spin": "majority", "mean_eV": 5.22, "range_eV": [5.18, 5.22], "filled_percent": 0, "on_the_dopant_percent": 87}], "energies_looked_at_eV": [-1.2, 5.5]}, "no_result": {"HSE06": "It wasn't run in this cell."}}, "run_times": ["PBEsol relaxation of a doped cell in VASP, 6 runs (63 atoms): 652 to 2,122 s each on 8 vCPUs (AMD EPYC, Intel Xeon).", "r²SCAN relaxation of a doped cell in VASP, 10 runs (63 to 112 atoms): 1,815 to 12,708 s each on 32 vCPUs (AMD EPYC, Intel Xeon).", "r²SCAN bands of the doped cell in VASP (112 atoms): 5,299 s on 32 vCPUs (AMD EPYC).", "r²SCAN bands of the undoped cell in VASP (112 atoms): 1,560 s on 32 vCPUs (AMD EPYC).", "TASK bands of the doped cell in VASP (112 atoms): 27,056 s on 32 vCPUs (AMD EPYC).", "TASK bands of the undoped cell in VASP (112 atoms): 2,640 s on 32 vCPUs (Intel Xeon).", "LAK bands of the doped cell in VASP (112 atoms): 6,604 s on 32 vCPUs (AMD EPYC).", "LAK bands of the undoped cell in VASP (112 atoms): 1,647 s on 32 vCPUs (AMD EPYC).", "r²SCAN stress of the doped cell in VASP (112 atoms): 14,639 s on 32 vCPUs (AMD EPYC).", "r²SCAN stress of the undoped cell in VASP (112 atoms): 1,818 s on 32 vCPUs (AMD EPYC)."]}